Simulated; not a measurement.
{"formula": "Cs2Pt(IO3)6", "space_group": "R-3", "property": "relaxed structure and formation energy", "method": {"name": "r²SCAN", "program": "dft", "known_error": "On oxides and halides in our tests, it missed measured formation enthalpies by 0.07 eV per atom and volumes by 1% on average. Its competing phases and elements may have used any of our builds. Put on one zero, their energies agreed within 0.13 meV per atom in nine of ten, but about one magnetic run in fifty ended in another state."}, "notes": ["A learned potential took the relaxation's first steps, and DFT finished it. No distortion of lower symmetry was looked for, except any that an order of spins or orbitals brings, so the crystal may be unstable against one.", "The values with spin–orbit coupling rest on a further run, with no atom moved. All the others leave it out.", "The hull is built from a list of measured and predicted phases of these elements, in the same method. Most of those were relaxed by a learned potential and then loosely by DFT, which in a few left the potential's cell as it was.", "In our tests the cohesive energies of 22 transition metals missed by 0.4 eV per atom on average, and a compound carries its elements' errors in proportion.", "A label such as O1 counts that element's sites, in the structure's order.", "The formation energy is relative to bcc Cs, fcc Pt, solid I₂ and O₂ molecules.", "Our list of phases has no other structure of this formula, so none was compared.", "In our tests on compounds of Rh, Ir, Pd, Pt or Au with oxygen or a halogen, the gap in r²SCAN was typically 30 to 50% narrower than HSE06's, which may itself be too wide.", "With spin–orbit coupling a gap in r²SCAN is usually too narrow, so it needn't be nearer the real one than the gap without."], "structure": {"cell": {"a": 11.678, "c": 11.729}, "sites": [["Cs", "6c", 0, 0, 0.3377], ["Pt", "3a", 0, 0, 0], ["I", "18f", 0.0278, 0.417, 0.7726], ["O", "18f", 0.0386, 0.5703, 0.3625], ["O", "18f", 0.0556, 0.5306, 0.1301], ["O", "18f", 0.0766, 0.9205, 0.1049]], "relaxed_in": "r²SCAN", "before_relaxation": {"source": "a calculated one from the Materials Cloud three-dimensional crystals database, as copied in the data set Massive Atomic Diversity", "space_group": "R-3", "cell": {"a": 11.508, "c": 11.345}, "sites": [["Cs", "6c", 0, 0, 0.3363], ["Pt", "3a", 0, 0, 0], ["I", "18f", 0.0237, 0.4061, 0.774], ["O", "18f", 0.0414, 0.577, 0.3745], ["O", "18f", 0.0629, 0.5317, 0.1257], ["O", "18f", 0.0757, 0.9176, 0.1063]]}}, "values": {"formation_energy_eV_per_atom": -0.589, "energy_above_hull_meV_per_atom": 0, "cohesive_energy_eV_per_atom": 3.02, "band_gap_eV": 2.88, "gap_is_direct": true, "least_direct_gap_eV": 2.88, "density_g_per_cm3": 5.43, "volume_Å3_per_atom": 17.1, "magnetic_order": "none", "formation_energy_with_spin_orbit_eV_per_atom": -0.58, "band_gap_with_spin_orbit_eV": 2.68, "least_direct_gap_with_spin_orbit_eV": 2.74, "dimensions_of_bonding": 3, "is_polar": false, "nearest_neighbours_Å": {"I–O": 1.79, "Pt–O": 2.0, "Cs–O": 3.07}, "neighbours": {"Cs": "12 O (9 at 3.07 to 3.17 and 3 at 3.65 Å) [3 more O at 4.24 Å]", "Pt": "6 O at 2.00 Å [PtO₆ octahedron, angles 86 to 94°]", "I": "3 O (1 at 1.79, 1 at 1.80 and 1 at 1.90 Å) [IO₃ trigonal pyramid]", "O1": "1 I at 1.80 Å and 1 Cs at 3.07 Å", "O2": "1 I at 1.79 Å and 2 Cs at 3.17 and 3.65 Å", "O3": "1 I at 1.90 Å, 1 Pt at 2.00 Å (I–O–Pt 129°) and 1 Cs at 3.15 Å"}, "shortest_distances_of_other_pairs_Å": {"Cs–Cs": 3.81, "Cs–Pt": 3.96, "Cs–I": 4.01}, "lowest_mixture_of_other_formulas": [{"formula": "Cs2I4O11", "space_group": "P2_1/c", "share_of_atoms": 0.63, "formation_energy_eV_per_atom": -0.713, "structure_is_from": "the Materials Project"}, {"formula": "I2O5", "space_group": "P2_1/c", "share_of_atoms": 0.259, "formation_energy_eV_per_atom": -0.221, "structure_is_from": "the Materials Project"}, {"formula": "PtO2", "space_group": "Pnnm", "share_of_atoms": 0.111, "formation_energy_eV_per_atom": -0.625, "structure_is_from": "the Materials Project"}], "energy_above_that_mixture_meV_per_atom": -13}, "notes_on_the_results": {"notes": ["Through its 6 O, Pt shares corners with 6 I. Through its 3 O, I shares a corner with 1 Pt. That count leaves out Cs.", "The relaxed crystal is itself among the listed phases, one built by analogy with a form of Cs₂InI₆O₁₈.", "No moments survive from a start with parallel spins.", "The band gap is direct, at the zone-boundary point k = (0.5, 0, 0.5). The conduction bands are as low at a point near k = (0.89, −0.17, 0.07), to within 0.01 eV. Here k is in the reciprocal axes of the conventional cell."]}, "run_times": {"relaxation_and_ground_state": ["The learned potential PET-MAD, first guess at the structure, which DFT may not use (27 atoms): 16 s on 4 vCPUs (Intel Xeon).", "r²SCAN single point, 2 runs (27 atoms): 9 s (100 k-points) and 10 s (3×3×3 k-mesh, spin-polarised) on 16 vCPUs (AMD EPYC).", "r²SCAN single point (27 atoms, 3×3×3 k-mesh): 13 s on 4 vCPUs (AMD EPYC).", "r²SCAN relaxation (27 atoms, 3×3×3 k-mesh, 7 steps): 18 s on 16 vCPUs (AMD EPYC).", "r²SCAN single point with band energies, 3 runs (27 atoms, 3×3×3 k-mesh): from 8 s (bands at 15 k-points) to 12 s (bands at 23 k-points) on 16 vCPUs (AMD EPYC), summing to 31 s.", "r²SCAN+SOC single point with band energies, 2 runs (27 atoms, 3×3×3 k-mesh): 16 s (bands at 9 k-points) and 21 s (with a search for the band edges over many further k-points) on 16 vCPUs (AMD EPYC).", "Together these used 30 vCPU-minutes."]}}